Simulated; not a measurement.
{"formula": "TiAlSb", "space_group": "I4/mmm", "property": "optical response and colour of a metal", "method": {"name": "r²SCAN", "program": "dft", "known_error": "In our tests on 21 metals, its reflectance near 633 nm missed the measured one by 4 percentage points in the median, but by 19 to 28 in copper, TiN and AuAl₂, and in an earlier test by 38 in VN."}, "notes": ["The spectrum is that of independent particles, without local fields or spin–orbit coupling. The free electrons' damping isn't calculated, but taken as 0.1 eV. The transitions between bands are smeared by 0.1 eV, and their lifetimes, which would smooth peaks and dips, are left out.", "A reflectance is a flat surface's at normal incidence, and the colour is that of its mirror reflection in daylight. They and ε are means over polarisations. The film is free-standing and has that mean ε, and the sunlight is AM1.5G. The sphere is far smaller than the wavelength, and a value for a range is a mean over photon energy. The dip is the lowest clear local minimum from 390 to 750 nm, and its place is only rough.", "The lowest plasmon is taken as the first energy at which ε₁ rises through zero with an ε₂ under 2, or under 5 if that zero is sharp. The strongest peak of energy loss can lie far higher. Over 8 eV ε₁ often grazes zero, so the plasmon can be many eV wide, and another zero could have counted. Its energy hasn't been tested against measurement."], "values": {"unscreened_plasma_energy_of_free_electrons_eV": 3.81, "least_unscreened_plasma_energy_over_polarisations_eV": 2.03, "polarisation_of_plasmon_and_onset": "across c", "lowest_plasmon_eV": 16.88, "interband_onset_eV": null, "reflectance_percent": {"450 nm": 45, "550 nm": 45, "633 nm": 46, "650 nm": 47}, "permittivity_at_633_nm": {"ε1": 6.1, "ε2": 14}, "dip_in_reflectance": {"wavelength_nm": 520, "reflectance_percent": 42}, "interband_ε2": {"0.5 eV": 36, "0.75 eV": 24, "1 eV": 22, "1.25 eV": 17, "1.5 eV": 17, "2 eV": 14, "3 eV": 17, "5 eV": 17}, "colour_CIELAB": {"L*": 73, "a*": 2, "b*": 0, "C*": 2}, "sunlight_absorbed_by_an_opaque_piece_percent": 49, "daylight_through_a_10_nm_film_percent": 30, "width_of_hyperbolic_range_eV": 0.0, "absorption_of_a_small_sphere_in_water_um2_per_um3": {"400 to 700 nm": 12, "700 to 1350 nm": 5.1}, "mean_interband_ε2_from_800_to_2500_nm": 21}, "structure": {"cell": {"a": 4.23, "c": 13.066}, "sites": [["Ti", "4c", 0, 0.5, 0], ["Al", "4e", 0, 0, 0.1394], ["Sb", "4e", 0, 0, 0.3487]], "relaxed_in": "r²SCAN", "starting_structure": "a calculated one from the Alexandria database"}, "ground_state": {"method": "r²SCAN", "program": "dft", "energy_above_hull_meV_per_atom": 98, "magnetic_order": "none"}, "notes_on_the_results": {"notes": ["The free electrons' plasma energy is 3.81 eV (4.4 across c and 2.0 along c). The plasmon is given for light polarised across c, where the crystal conducts best. That polarisation's ε₁ first rises through zero at 1.46 eV, but with an ε₂ of 18 that is too damped to count as a plasmon. The lowest zero that is sharp, or has little loss, is the plasmon at 16.88 eV.", "Up to 8 eV, the mean ε₂ of the transitions between bands has a local peak of 21 at 4.1 eV. For light polarised across c, the ε₂ of the transitions between bands is already over 1 at 0.3 eV, the lowest energy that is looked at, so no onset is given. A clear window, in which it stays under 1 just above the plasmon, is looked for only where the plasmon lies under 5 eV.", "At 633 nm, depending on the polarisation, it reflects 47% across c and 44% along c, a contrast of 3 points.", "The absorption of a small sphere of it in water has no strong, clear peak between 0.5 and 5 eV, but rises to 33 μm² per μm³ by 5 eV. The sphere's plasmon needs ε₁ near −3.5 and a small ε₂.", "From 0.50 eV to 1.45 eV, ε₁ is negative for one polarisation and positive for another, and that is the widest of several such stretches. But to count as hyperbolic it has to be larger in size than ε₂ in both, and no such range is 0.05 eV wide. Within that stretch it comes nearest at 0.59 eV, where ε is −40 + 49i across c and 7.1 + 8.0i along c."]}, "run_times": {"this_property": ["r²SCAN single point with independent-particle optics (6 atoms, 512 k-points, 76 bands, k·p interpolation between the k-points): 46 s on 4 vCPUs (AMD EPYC)."]}}